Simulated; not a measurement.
{"formula": "HfCo6Ge6", "space_group": "P6/mmm", "property": "Bader charges", "method": {"name": "r²SCAN, with Bader's analysis of the density", "program": "our DFT code", "known_error": "In our tests on over 100 crystals, our DFT code's and VASP's mean charges of an element differed by 0.01 e in the median, and by about 0.3 e at most, in perchlorates, where our DFT code's match a calculation with all the electrons."}, "notes": ["Sites are numbered by element in the order of the structure's list, and are given only where an element's atoms differ by 0.05 e or more.", "A Bader charge is not an oxidation state: in a salt it's usually smaller, and in an alloy it also counts how the atoms share the space.", "Our own script averages the atoms' charges, and gives any maximum of the density on a bond between two like atoms of a non-metal or metalloid to those atoms.", "Electrons between the atoms, as in an electride, count as an atom's unless the density has a maximum there.", "The values leave out spin–orbit coupling.", "The remaining notes are on the crystal's structure and ground state.", "r²SCAN puts the magnetic metals Cr, Fe and Co too low in energy beside many of their compounds, so one that has been made can seem unstable, most of all where that element is among its competing phases."], "values": {"mean_charges_e": {"Hf": 1.65, "Co": -0.18, "Ge": -0.09}, "charges_of_unlike_sites_e": {"Ge1": -0.35, "Ge2": 0.17, "Ge3": -0.09}, "mean_basin_volumes_Å3": {"Hf": 13.1, "Co": 11.2, "Ge": 14.4}}, "structure": {"cell": {"a": 5.006, "c": 7.682}, "sites": [["Hf", "1a", 0, 0, 0], ["Co", "6i", 0.5, 0, 0.2499], ["Ge", "2c", "1/3", "2/3", 0], ["Ge", "2d", "1/3", "2/3", 0.5], ["Ge", "2e", 0, 0, 0.34]], "relaxed_in": "r²SCAN", "starting_structure": "a calculated one from the Materials Project"}, "ground_state": {"method": "r²SCAN", "program": "our DFT code", "energy_above_hull_meV_per_atom": 74, "magnetic_order": "none"}, "run_times": {"this_property": ["Our DFT code, r²SCAN single point with Bader charges (13 atoms, 700 k-points): 55 s on 4 vCPUs (Intel Xeon)."]}}